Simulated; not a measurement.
{"formula": "C8H16N2O8S2", "space_group": "P-1", "property": "effective masses", "method": {"name": "r²SCAN+rVV10 without spin–orbit coupling or phonons, as the bare bands' conductivity masses, averaged over each edge's carriers at 300 K", "program": "The DFT code and BoltzTraP2 26.3.1"}, "notes": ["A carrier's mass is the harmonic mean over directions.", "The distance to the next band is the least at one k-point, among the states within 0.1 eV of the edge.", "A density-of-states mass gives the effective density of states at 300 K, and can lie under the conductivity mass where a band isn't parabolic.", "Values are capped at 50 mₑ. A heavier mass is only rough, and the interpolation's noise can make it far too light.", "Coordinates of k are in the reciprocal axes of the conventional cell.", "The remaining notes are on the crystal's structure and ground state.", "In a crystal of molecules, the gap in r²SCAN+rVV10 was typically 35 to 45% narrower than by G₀W₀ in our tests."], "values": {"electron_mass_mₑ": 11, "electron_masses_by_direction_mₑ": {"at 9° from a": 5.9, "at 9° from the normal to the ac plane": 14, "at 3° from the normal to the ab plane": 31}, "electron_density_of_states_mass_mₑ": 6.3, "effective_density_of_conduction_states_at_300_K_per_cm3": 4e+20, "conduction_bottom_at": "zone-boundary point k = (0.5, 0.5, 0)", "distance_to_the_next_conduction_band_eV": 0.59, "hole_mass_mₑ": 16, "hole_masses_by_direction_mₑ": {"at 3° from a": 6.8, "at 24° from [01−1]": 44, "at 4° from [1−1−1]": "over 50"}, "hole_density_of_states_mass_mₑ": 12, "effective_density_of_valence_states_at_300_K_per_cm3": 1.1e+21, "valence_top_at": "zone-boundary point k = (0.5, 0.5, 0.5)", "distance_to_the_next_valence_band_eV": 0.09}, "structure": {"cell": {"a": 5.23, "b": 6.452, "c": 10.194, "alpha": 88.34, "beta": 77.26, "gamma": 70.9}, "sites": [["C", "2i", 0.0484, 0.0066, 0.2218], ["C", "2i", 0.069, 0.1951, 0.1321], ["C", "2i", 0.1348, 0.4141, 0.5132], ["C", "2i", 0.3264, 0.8825, 0.2554], ["H", "2i", 0.0062, 0.1141, 0.8297], ["H", "2i", 0.1223, 0.3143, 0.1847], ["H", "2i", 0.1532, 0.7766, 0.6128], ["H", "2i", 0.1695, 0.0323, 0.5828], ["H", "2i", 0.2327, 0.1301, 0.0425], ["H", "2i", 0.2626, 0.4585, 0.8938], ["H", "2i", 0.3651, 0.8677, 0.6756], ["H", "2i", 0.5037, 0.6693, 0.3761], ["O", "2i", 0.2265, 0.2319, 0.4508], ["O", "2i", 0.2395, 0.4755, 0.5992], ["O", "2i", 0.3056, 0.7623, 0.3599], ["O", "2i", 0.4551, 0.1107, 0.8148], ["N", "2i", 0.1724, 0.9145, 0.654], ["S", "2i", 0.2598, 0.6637, 0.9164]], "relaxed_in": "r²SCAN+rVV10", "starting_structure": "a measured one from the Crystallography Open Database"}, "ground_state": {"method": "r²SCAN+rVV10", "program": "dft", "energy_above_hull_meV_per_atom": 130, "magnetic_order": "none"}, "notes_on_the_results": {"notes": ["Holes, whose edge lies at the zone-boundary point k = (0.5, 0.5, 0.5): 6.82 mₑ at 3° from a, 44.5 at 24° from [01−1] and 56 at 4° from [1−1−1], with a harmonic mean of 16.0. Their density-of-states mass, with all bands and valleys, is 12.2 mₑ. At the edge's own wavevector, the next band lies 0.43 eV lower. Among the states within 0.1 eV of the edge, that vertical distance falls to about 0.09 eV."], "on_the_method": {"known_error": "We have no test on crystals of molecules or on bands as narrow as its electrons' and holes', whose masses depend strongly on the functional, and whose real carriers often hop as small polarons."}}, "run_times": {"this_property": ["r²SCAN+rVV10 single point with band energies, 4 runs (36 atoms, 32 k-points): from 12 s (bands at 98 k-points) to 19 s (bands at 320 k-points) on 16 vCPUs (AMD EPYC), summing to 62 s.", "BoltzTraP2, band interpolation and Boltzmann transport (36 atoms, 4 bands, 249 irreducible k-points): 3 s on 4 vCPUs (AMD EPYC).", "Together these used 17 vCPU-minutes."]}}